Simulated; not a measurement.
{"material": "amorphous Fe₇₂Co₁₇P₁₁", "nominal_atomic_percent": {"Co": 17.0, "Fe": 72.0, "P": 11.0}, "how_its_cells_were_made": "The learned potential PET-OMat-S 1.0 cooled 4 melts of about 100 atoms (starting temperature 1600 to 1800 K) at 18 to 20 K/ps, with its pressure corrected to DFT's, to 45% of their starting temperature, and then to 300 K in a few ps. VASP, in r²SCAN at one k-point, with collinear spin from a ferromagnetic start, then relaxed each glass's atoms and volume at 0 K. So fast a quench leaves more disorder than a real glass has, and the composition may really crystallise or unmix.", "cell": "Number 3 of 4. One cell's values scatter about the glass's.", "atoms_in_the_cell": {"Co": 17, "Fe": 72, "P": 11}, "structure": {"method": "A learned potential's quench, relaxed in r²SCAN by VASP.", "cubic_cell_side_angstrom": 10.588, "positions_angstrom": {"Co": [[7.68, 10.59, 1.4], [3.8, 9.11, 4.53], [5.05, 6.54, 7.42], [4.04, 1.6, 0.49], [4.92, 3.47, 5.04], [3.57, 5.64, 0.53], [1.03, 5.96, 6.28], [8.6, 8.99, 3.36], [2.61, 0.87, 3.78], [4.73, 6.76, 5.12], [5.18, 4.59, 9.28], [8.52, 7.91, 5.46], [5.68, 10.41, 10.56], [0.06, 7.0, 0.29], [0.34, 0.54, 7.12], [9.77, 4.27, 6.47], [9.18, 8.78, 0.92]], "Fe": [[6.28, 10.47, 8.3], [9.53, 4.91, 9.43], [8.29, 6.5, 0.59], [8.18, 10.0, 9.77], [3.07, 5.7, 8.48], [7.33, 4.08, 0.11], [0.13, 9.25, 9.19], [2.25, 3.76, 1.72], [3.24, 10.07, 10.53], [1.14, 9.34, 0.67], [0.4, 10.26, 3.04], [1.73, 9.66, 5.34], [6.78, 6.23, 3.63], [6.86, 8.25, 7.5], [3.74, 3.24, 7.48], [6.23, 8.59, 4.54], [0.34, 7.84, 4.52], [7.3, 4.26, 5.57], [7.27, 10.46, 5.79], [6.3, 3.91, 2.92], [2.5, 9.04, 2.59], [5.76, 2.32, 9.33], [9.12, 3.86, 3.96], [1.08, 4.96, 3.9], [5.92, 6.0, 1.17], [4.4, 8.79, 8.77], [10.02, 0.65, 1.02], [8.61, 2.64, 1.84], [1.46, 0.9, 9.69], [2.36, 7.67, 9.89], [3.98, 0.87, 8.54], [6.63, 8.22, 10.1], [6.71, 8.35, 1.93], [5.73, 1.8, 6.69], [4.75, 9.72, 6.58], [7.11, 6.02, 9.0], [4.74, 10.18, 2.3], [10.09, 2.72, 8.15], [4.0, 5.06, 3.13], [8.97, 6.32, 7.24], [0.25, 8.38, 6.89], [0.64, 6.68, 8.52], [1.92, 6.51, 1.94], [6.3, 1.87, 1.41], [8.83, 9.62, 7.5], [8.09, 1.32, 7.73], [0.3, 2.86, 0.13], [1.99, 1.07, 1.5], [4.87, 3.74, 0.9], [2.82, 7.64, 6.75], [3.14, 4.99, 5.84], [1.38, 5.15, 10.35], [4.36, 2.28, 2.9], [6.98, 2.14, 4.33], [1.27, 4.26, 8.04], [2.29, 9.76, 7.96], [10.36, 4.73, 1.62], [4.36, 8.2, 0.74], [9.29, 6.65, 2.87], [8.94, 7.66, 9.16], [7.71, 3.7, 8.07], [4.55, 7.44, 2.87], [1.21, 3.05, 5.84], [8.05, 1.86, 10.16], [9.11, 2.12, 5.73], [8.98, 0.98, 3.51], [9.7, 9.96, 5.3], [3.15, 1.07, 6.1], [5.03, 0.59, 4.6], [0.4, 2.49, 2.89], [2.93, 3.24, 9.83], [2.56, 7.0, 4.33]], "P": [[2.73, 3.3, 4.12], [8.07, 4.91, 2.12], [1.93, 2.03, 7.85], [0.52, 1.09, 4.85], [5.63, 4.32, 7.13], [6.82, 6.53, 5.97], [6.85, 10.54, 3.41], [4.89, 6.75, 9.66], [9.71, 5.95, 4.99], [9.85, 0.76, 9.21], [0.25, 8.13, 2.33]]}}, "density": {"method": "The volume that VASP's r²SCAN gave after the learned potential's quench.", "known_error": "Against 31 measured amorphous metals it was 3% high on average, and its root-mean-square error in a change was 9%.", "g_per_cm3": 7.5}}